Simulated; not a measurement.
{"material": "A free film of polar orthorhombic (Pca2₁) Hf0.5Zr0.5O2 with (010) faces, 7 layers of cations thick, at its crystal's own lattice, bare", "series": ["A free film of polar orthorhombic (Pca2₁) Hf0.5Zr0.5O2 with (010) faces, at its crystal's own lattice, bare. What changes is the thickness.", "A free film of a compound in the phase polar orthorhombic (Pca2₁) with (010) faces, 7 layers of cations thick, at its crystal's own lattice, bare. What changes is the compound.", "A free film of Hf0.5Zr0.5O2 with faces that come from the fluorite cube's {100}, 7 layers of cations thick, at its crystal's own lattice, bare. What changes is the phase and its face."], "method": "Plane-wave PAW DFT in VASP 6.6.1, with static nuclei and a 600 eV cutoff, on a neutral periodic film of Zr7Hf7O28 with 14 Å of vacuum and a dipole correction. It was cut from the crystal's r²SCAN+rVV10 structure (indexed on a cell of 5.248, 5.039 and 5.061 Å at 90.0°, 90.2° and 90.0°), with a face of 5.061 × 5.248 Å at 90.2°. Hf and Zr fill alternate planes, which cross the film. Energies are on a 2×2 k-mesh that is shifted off Γ. Levels are on a 2×2 one with Γ, which can miss a band's edge, and so are HSE06's energies, as differences from r²SCAN+rVV10's. One-shot HSE06 is HSE06's energy and levels on r²SCAN+rVV10's orbitals, without self-consistency. There is no vibrational energy, substrate or electrode. The learned potential PET-MAD, with an electrostatic term of ours, relaxed 428 arrangements of a face on 1 cut between the layers of cations, with the inside held, and then 28 whole films. It also relaxed 23 starts made from the forms that like films take at another thickness or strain, in a smaller cell or in a like compound, or from its own with Hf and Zr exchanged. This film comes from such a start. With steps from PET-MAD, r²SCAN+rVV10 relaxed 7 structures, and this is the lowest that keeps the phase. The others ended +0.10, +0.10, +0.22, +0.24, +0.37 and +0.37 eV from it. No larger cell was searched, and no other phase unless this film or a like one fell into it. Every atom was free, with no symmetry. The other functionals' values are single points on that structure and on its crystal's. Quantum ESPRESSO's are from its version 7.5, on PseudoDojo's norm-conserving files at 90 Ry. By our own marks, a film keeps its phase if at most a twentieth of its middle layers' bonds break, as few are new, and as vectors they lie within 0.35 Å of the crystal's on average. A bond that moves by over 1.2 Å counts as broken.", "known_errors": ["r²SCAN+rVV10's bare surface energies, as means over Wulff shapes, against 17 measured on oxides, nearly all by calorimetry on powders: 28% off on average (our mark is 25%), and 7 are too large in size; the changes between them are 79% off (mark 50%), and 37 of 49 go the right way. This missed our marks. The measurements disagree too: monoclinic ZrO2 has 3.45 J/m² by its heat of solution (Radha et al., 2009), and 1.93 by that of adsorbing water (Drazin and Castro, 2015).", "r²SCAN+rVV10's shifts of the outer atoms, against 18 from diffraction on TiO2, Al2O3, MgO and ZnO: 64% off on average (our mark is 40%), and 12 are too large in size; 16 of 18 have the right sign. This missed our marks.", "The crystals' ionisation energies in HSE06, one-shot or self-consistent, against 9 from photoemission on oxides and GaN: 7% off on average (our mark is 10%), and 3 are too large in size; the changes between them are 71% off (mark 50%), and 24 of 27 go the right way. This missed our marks.", "A search with twice the effort, from another seed, found a lower form, by over 0.02 J/m², in 0 of 40 bare films that keep their phase. The largest gain was 0.00 J/m², or 0% of their mean surface energy.", "The records give the forms so found, but a film with no such start may have missed as much.", "In PBEsol, Quantum ESPRESSO's energies for each area differ from VASP's by 1.1% on average, in 82 of our bare films.", "On average over the 306 of our bare Hf0.5Zr0.5O2 films that had both, one-shot HSE06 differs from self-consistent HSE06 by 0.2% in the energy for each area, +0.05 eV (+0.6%) in the ionisation energy and +0.13 eV (+2.4%) in the gap."], "thickness_at_the_crystal's_density_nm": 1.76, "r²SCAN+rVV10_phase": "Of the 56 bonds that its middle has as cut, it has broken 2, and it has made 0 new. As vectors they lie 0.15 Å from the crystal's. The coordination there is 6.6. So it keeps its phase.", "energies": {"about": "The film's energy over that of its crystal, for the area of its two faces, so it's their mean.", "surface_energy_J_per_m2": {"r²SCAN+rVV10": 2.241, "r²SCAN": 1.973, "PBEsol": 1.864, "LDA": 2.148, "one-shot HSE06": 1.841, "HSE06": 1.838, "PBEsol in Quantum ESPRESSO": 1.88, "spread_as_percent_of_the_main_value": 18}, "the_compound's_usual_phase": "monoclinic (P2₁/c)", "the_film's_energy_over_that_phase's_crystal_meV_per_cation": {"r²SCAN+rVV10": 569.4, "r²SCAN": 522.0, "PBEsol": 496.7, "LDA": 552.0, "one-shot HSE06": 502.1, "HSE06": 501.8}, "its_own_crystal's_part_of_that_meV_per_cation": {"r²SCAN+rVV10": 38.7, "r²SCAN": 54.6, "PBEsol": 55.2, "LDA": 43.3, "one-shot HSE06": 66.1, "HSE06": 66.5}}, "r²SCAN+rVV10_stress": {"about": "The film's stress beyond its crystal's, as the mean of its two faces. It's positive where a face would shrink, and x is along the cell's first axis.", "surface_stress_N_per_m": {"xx": 0.47, "yy": 3.8, "xy": 3.05}}, "r²SCAN+rVV10_polarisation": {"cations'_mean_shift_against_the_anions_along_x_y_and_the_normal_A": {"in_the_crystal": [-0.288, 0.015, 0.0], "in_the_film's_middle": [-0.265, 0.021, -0.013]}, "about_that_shift": "The film's is the crystal's, plus the mean change in each middle cation's offset from the centre of the 8 anions that are its nearest in the unstrained crystal. ", "that_shift_in_the_middle_along_the_crystal's_as_percent_of_it": 92}, "levels_eV": {"the_top's_vacuum_over_the_bottom's": {"r²SCAN+rVV10": 0.17, "r²SCAN": 0.17, "PBEsol": 0.19, "LDA": 0.17, "HSE06": 0.15}, "about_the_edges": "Against the vacuum beside each face. The film's own edges are its last filled and first empty levels, wherever in the film they lie. The crystal's edges are those of the bulk, placed by the mean potential at the middle layers' cations, so they leave out surface states and confinement.", "the_film's_own_edges": {"r²SCAN+rVV10": {"top": {"ionisation_energy": 7.38, "electron_affinity": 3.42}, "bottom": {"ionisation_energy": 7.22, "electron_affinity": 3.26}, "gap": 3.96}, "one-shot HSE06": {"top": {"ionisation_energy": 8.15, "electron_affinity": 2.96}, "bottom": {"ionisation_energy": 7.99, "electron_affinity": 2.8}, "gap": 5.19}, "HSE06": {"top": {"ionisation_energy": 8.1, "electron_affinity": 3.03}, "bottom": {"ionisation_energy": 7.94, "electron_affinity": 2.88}, "gap": 5.06}}, "the_crystal's_edges": {"r²SCAN+rVV10": {"top": {"ionisation_energy": 7.8, "electron_affinity": 3.23}, "bottom": {"ionisation_energy": 7.64, "electron_affinity": 3.07}, "gap": 4.57}, "one-shot HSE06": {"top": {"ionisation_energy": 8.55, "electron_affinity": 2.76}, "bottom": {"ionisation_energy": 8.4, "electron_affinity": 2.6}, "gap": 5.8}, "HSE06": {"top": {"ionisation_energy": 8.55, "electron_affinity": 2.84}, "bottom": {"ionisation_energy": 8.39, "electron_affinity": 2.68}, "gap": 5.71}}}, "r²SCAN+rVV10_structure": {"about": "Coordinations are Hoppe's effective ones, with their weighted bond lengths. An anion's charge is Bader's, with its hydrogens'. A face's anions are those down to 1.2 Å under its outer layer of cations.", "space_group_within_0.05_A": "P1", "its_cut_leaves_two_like_faces": false, "the_crystal": {"coordination": 6.8, "bond_A": 2.139, "bader_charge_e": 2.67, "anions": ["4 O on 3 cations at 2.11 Å, -1.33 e", "4 O on 4 cations at 2.18 Å, -1.34 e"]}, "layers_of_cations_from_the_top": {"coordination": [4.9, 6.4, 6.1, 6.8, 6.8, 6.8, 5.4], "bond_A": [2.067, 2.132, 2.117, 2.139, 2.144, 2.137, 2.08], "bader_charge_e": [2.6, 2.67, 2.66, 2.67, 2.67, 2.66, 2.57]}, "spacings_between_them_A": [2.65, 2.527, 2.688, 2.34, 2.701, 2.266], "their_changes_from_the_crystal's_percent": [-1.7, 7.8, -0.3, -0.2, 0.2, -3.3], "each_face's_anions_and_any_foreign_ones_inside": {"top": ["2 O on 2 cations at 2.04 Å, -1.27 e", "1 O on 3 cations at 2.08 Å, -1.31 e", "1 O on 4 cations at 2.26 Å, -1.35 e"], "bottom": ["2 O on 2 cations at 1.98 Å, -1.23 e", "2 O on 4 cations at 2.22 Å, -1.37 e"]}, "cell_A": [[5.061, 0.0, 0.0], [-0.019, 5.248, 0.0], [0.0, 0.0, 31.2]], "fractional_positions": {"O": "0.4132 0.2186 0.7750; 0.9373 0.7257 0.7691; 0.9135 0.2385 0.7180; 0.4634 0.7501 0.7111; 0.4286 0.2653 0.6927; 0.9909 0.7921 0.6840; 0.0154 0.2480 0.6267; 0.5145 0.8112 0.6234; 0.5083 0.3197 0.6148; 0.0449 0.7361 0.6027; 0.6385 0.1107 0.5474; 0.1276 0.3471 0.5441; 0.6236 0.6256 0.5236; 0.1407 0.8604 0.5223; 0.5223 0.2628 0.4606; 0.0244 0.2329 0.4597; 0.5219 0.7611 0.4474; 0.0238 0.7328 0.4467; 0.6433 0.1182 0.3860; 0.1474 0.3668 0.3851; 0.1400 0.8644 0.3608; 0.6364 0.6211 0.3600; 0.5205 0.2446 0.3027; 0.0230 0.2487 0.3026; 0.0116 0.7255 0.2835; 0.5082 0.7671 0.2834; 0.9244 0.1423 0.2254; 0.4231 0.3347 0.2250", "Zr": "0.6523 0.4680 0.7464; 0.7233 0.0587 0.6621; 0.7914 0.4797 0.5760; 0.7746 0.9685 0.4918; 0.7738 0.4625 0.4159; 0.7658 0.9529 0.3297; 0.7523 0.4269 0.2553", "Hf": "0.1751 0.9757 0.7399; 0.2602 0.5581 0.6544; 0.2745 0.0372 0.5785; 0.2704 0.5325 0.4904; 0.2747 0.0316 0.4163; 0.2671 0.5391 0.3293; 0.2506 0.0573 0.2584"}}, "run_times": ["a search of the faces with the learned potential PET-MAD, 2 runs (42 atoms): 274 to 390 s each on 16 vCPUs (AMD EPYC, Intel Xeon).", "relaxations with the learned potential PET-MAD, 5 runs (42 atoms): 27 to 71 s each on 8 vCPUs (AMD EPYC, Intel Xeon).", "a film's PBEsol single point in Quantum ESPRESSO (42 atoms): 555 s on 16 vCPUs (AMD EPYC).", "a crystal's PBEsol single point in Quantum ESPRESSO (12 atoms): 49 s on 8 vCPUs (AMD EPYC)."]}